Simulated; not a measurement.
{"material": "amorphous Al₀.₅Y₀.₅O₁.₂₉N₀.₁₄ on GaN", "family": "amorphous insulators on GaN and silicon carbide", "design": {"channel": "GaN", "host": "Al", "guest": "Y", "share": 0.5, "nitrogen": 0.1}, "what": "one periodic stack of amorphous Al₀.₅Y₀.₅O₁.₂₉N₀.₁₄ and GaN(0001), with two interfaces", "formula": "Al24Ga120Y24H18N128O69", "method": "Quenched from the melt with the learned potential PET-MAD, and partly relaxed in r²SCAN with the channel's inner planes held. The barriers use this stack's line-up, HSE06 edges for the channel, and dielectric-dependent PBE0 edges for the vibrating glass. The channel is two mirrored halves, whose backs are capped with hydrogen and face each other across a gap.", "check_against_measurements": {"summary": "Barriers for holes were compared with 18 photoemission values from three groups, mostly of simple oxides on GaN. A change of insulator within one group's values was 0.63 eV off, against 1.03 eV for predicting no change, but among the metal oxides alone it was hardly better than predicting no change. Barriers for electrons failed the same check (1.6 eV off, no better than no change), and oxynitrides, the interface's own dipole and the other properties are unchecked.", "properties": {"barrier for holes": {"bar": "missed, with an error in a change of 0.63 eV, where 0.5 was allowed and predicting no change gives 1.03", "least_change_taken_as_resolved": "0.65 eV"}}, "failed": {"barrier for electrons": "an error in a change of 1.63 eV, against a bar of 0.50 and 1.60 for predicting no change"}}, "known_limit": "Against 12 measured cases on GaN and SiC, ten of this method's conduction edges were within about 0.8 eV, as often high as low. MgO's was about 3 eV too low, and that of an oxide of Al and Ti 1.5 eV too high. So a change in the barrier for electrons between insulators was no better than predicting none.", "caveats": ["By our own rule, a cell is partly crystallised if its cations' strongest Bragg peak is over half a perfect crystal's. Glassy ones have 0.15 to 0.4 of it, and some lie between.", "The hybrid's gaps of these glasses can miss those of real films by about 2 eV either way. Silica's is 9.9 eV against a measured 8.9 (Afanas'ev and Stesmans, 2000), and MgO's barriers on GaN are 2.3 eV for holes and 0.1 for electrons, against a measured 1.2 and 2.8 (Supardan and colleagues, 2019)."], "against_photoemission": "This very pair wasn't compared. In the check's Al₂O₃ on GaN, the insulator's conduction edge over the channel's valence edge is 0.13 eV above the median of 3 series of measurements (whose values span 0.8 eV), and the barrier for holes is within 0.1 eV of the median of 2 series of measurements (whose values span 0.8 eV). In the check's Al₀.₆₄Ti₀.₃₆O₁.₆₈ on GaN, the insulator's conduction edge over the channel's valence edge is 1.55 eV above one group's measured value, and the barrier for holes is 0.66 eV above one group's measured value. Nitrogen moves the valence edge, and this design may miss by another amount.", "quench_ps": 13.8, "partly_crystallised": false, "strongest_bragg_peak_of_the_cations": 0.184, "barriers_ev": {"electrons": 1.282, "holes": 1.049}, "r2scan_gap_at_one_k_point_ev": 1.929, "largest_force_left_ev_angstrom": 0.079, "structure_from_learned_potential": {"lattice_angstrom": [[9.567, 5.524, 0.0], [-9.567, 5.524, 0.0], [0.0, 0.0, 47.194]], "sites_fractional": [["Ga", 0.0064, 0.5047, 0.5962], ["Ga", 0.1655, 0.8306, 0.5934], ["Ga", 0.0125, 0.0045, 0.5932], ["Ga", 0.1719, 0.3366, 0.5965], ["Ga", 0.3441, 0.669, 0.5943], ["Ga", 0.3378, 0.1753, 0.5945], ["Ga", 0.5024, 0.5024, 0.592], ["Ga", 0.6802, 0.8399, 0.5984], ["Ga", 0.5012, 0.0057, 0.5943], ["Ga", 0.672, 0.3426, 0.5912], ["Ga", 0.8353, 0.6681, 0.5962], ["Ga", 0.8325, 0.164, 0.5929], ["N", 0.1722, 0.6658, 0.581], ["N", 0.3326, 0.0033, 0.5817], ["N", 0.1733, 0.1751, 0.5804], ["N", 0.3333, 0.4996, 0.5801], ["N", 0.5114, 0.8417, 0.5828], ["N", 0.5031, 0.3358, 0.5795], ["N", 0.6692, 0.6716, 0.5811], ["N", 0.8412, 0.0029, 0.581], ["N", 0.6691, 0.17, 0.5801], ["N", 0.8436, 0.5066, 0.5806], ["N", 0.002, 0.8318, 0.5799], ["N", 0.0024, 0.3349, 0.5835], ["Ga", 0.1671, 0.6661, 0.5397], ["Ga", 0.333, 0.0006, 0.5398], ["Ga", 0.1674, 0.168, 0.5394], ["Ga", 0.3326, 0.4995, 0.5393], ["Ga", 0.5026, 0.8346, 0.5404], ["Ga", 0.4997, 0.3333, 0.5386], ["Ga", 0.6677, 0.6683, 0.54], ["Ga", 0.8337, 0.9991, 0.5397], ["Ga", 0.6666, 0.1667, 0.539], ["Ga", 0.8359, 0.5023, 0.5395], ["Ga", 0.9998, 0.8325, 0.5393], ["Ga", 0.0011, 0.3342, 0.5403], ["N", 0.0, 0.5, 0.5259], ["N", 0.1667, 0.8333, 0.5259], ["N", 0.0, 0.0, 0.5259], ["N", 0.1667, 0.3333, 0.5259], ["N", 0.3333, 0.6667, 0.5259], ["N", 0.3333, 0.1667, 0.5259], ["N", 0.5, 0.5, 0.5259], ["N", 0.6667, 0.8333, 0.5259], ["N", 0.5, 0.0, 0.5259], ["N", 0.6667, 0.3333, 0.5259], ["N", 0.8333, 0.6667, 0.5259], ["N", 0.8333, 0.1667, 0.5259], ["Ga", 0.0, 0.5, 0.4844], ["Ga", 0.1667, 0.8333, 0.4844], ["Ga", 0.0, 0.0, 0.4844], ["Ga", 0.1667, 0.3333, 0.4844], ["Ga", 0.3333, 0.6667, 0.4844], ["Ga", 0.3333, 0.1667, 0.4844], ["Ga", 0.5, 0.5, 0.4844], ["Ga", 0.6667, 0.8333, 0.4844], ["Ga", 0.5, 0.0, 0.4844], ["Ga", 0.6667, 0.3333, 0.4844], ["Ga", 0.8333, 0.6667, 0.4844], ["Ga", 0.8333, 0.1667, 0.4844], ["N", 0.1667, 0.6667, 0.4709], ["N", 0.3333, 1.0, 0.4709], ["N", 0.1667, 0.1667, 0.4709], ["N", 0.3333, 0.5, 0.4709], ["N", 0.5, 0.8333, 0.4709], ["N", 0.5, 0.3333, 0.4709], ["N", 0.6667, 0.6667, 0.4709], ["N", 0.8333, 1.0, 0.4709], ["N", 0.6667, 0.1667, 0.4709], ["N", 0.8333, 0.5, 0.4709], ["N", 0.0, 0.8333, 0.4709], ["N", 1.0, 0.3333, 0.4709], ["Ga", 0.1667, 0.6667, 0.4294], ["Ga", 0.3333, 1.0, 0.4294], ["Ga", 0.1667, 0.1667, 0.4294], ["Ga", 0.3333, 0.5, 0.4294], ["Ga", 0.5, 0.8333, 0.4294], ["Ga", 0.5, 0.3333, 0.4294], ["Ga", 0.6667, 0.6667, 0.4294], ["Ga", 0.8333, 1.0, 0.4294], ["Ga", 0.6667, 0.1667, 0.4294], ["Ga", 0.8333, 0.5, 0.4294], ["Ga", 0.0, 0.8333, 0.4294], ["Ga", 1.0, 0.3333, 0.4294], ["N", 0.0, 0.5, 0.4159], ["N", 0.1667, 0.8333, 0.4159], ["N", 0.0, 0.0, 0.4159], ["N", 0.1667, 0.3333, 0.4159], ["N", 0.3333, 0.6667, 0.4159], ["N", 0.3333, 0.1667, 0.4159], ["N", 0.5, 0.5, 0.4159], ["N", 0.6667, 0.8333, 0.4159], ["N", 0.5, 0.0, 0.4159], ["N", 0.6667, 0.3333, 0.4159], ["N", 0.8333, 0.6667, 0.4159], ["N", 0.8333, 0.1667, 0.4159], ["Ga", 0.0, 0.5, 0.3744], ["Ga", 0.1667, 0.8333, 0.3744], ["Ga", 0.0, 0.0, 0.3744], ["Ga", 0.1667, 0.3333, 0.3744], ["Ga", 0.3333, 0.6667, 0.3744], ["Ga", 0.3333, 0.1667, 0.3744], ["Ga", 0.5, 0.5, 0.3744], ["Ga", 0.6667, 0.8333, 0.3744], ["Ga", 0.5, 0.0, 0.3744], ["Ga", 0.6667, 0.3333, 0.3744], ["Ga", 0.8333, 0.6667, 0.3744], ["Ga", 0.8333, 0.1667, 0.3744], ["N", 0.1667, 0.6667, 0.3608], ["N", 0.3333, 1.0, 0.3608], ["N", 0.1667, 0.1667, 0.3608], ["N", 0.3333, 0.5, 0.3608], ["N", 0.5, 0.8333, 0.3608], ["N", 0.5, 0.3333, 0.3608], ["N", 0.6667, 0.6667, 0.3608], ["N", 0.8333, 1.0, 0.3608], ["N", 0.6667, 0.1667, 0.3608], ["N", 0.8333, 0.5, 0.3608], ["N", 0.0, 0.8333, 0.3608], ["N", 1.0, 0.3333, 0.3608], ["H", 0.3333, 1.0, 0.3392], ["H", 0.1667, 0.1667, 0.3392], ["H", 0.3333, 0.5, 0.3392], ["H", 0.5, 0.8333, 0.3392], ["H", 0.6667, 0.6667, 0.3392], ["H", 0.6667, 0.1667, 0.3392], ["H", 0.8333, 0.5, 0.3392], ["H", 0.0, 0.8333, 0.3392], ["H", 1.0, 0.3333, 0.3392], ["Ga", 0.9969, 0.4922, 0.001], ["Ga", 0.1627, 0.824, 0.0005], ["Ga", 0.0038, 0.0017, 0.9998], ["Ga", 0.1626, 0.3273, 0.0031], ["Ga", 0.331, 0.6615, 0.0005], ["Ga", 0.3357, 0.1665, 0.9975], ["Ga", 0.494, 0.4968, 0.9992], ["Ga", 0.6691, 0.8295, 0.999], ["Ga", 0.4939, 0.9897, 0.0009], ["Ga", 0.665, 0.327, 0.9992], ["Ga", 0.8255, 0.6572, 0.9986], ["Ga", 0.8307, 0.1583, 0.9985], ["N", 0.164, 0.6586, 0.0143], ["N", 0.3287, 0.9942, 0.0126], ["N", 0.1707, 0.1637, 0.014], ["N", 0.3313, 0.497, 0.0144], ["N", 0.5003, 0.8266, 0.0135], ["N", 0.5022, 0.3343, 0.0126], ["N", 0.6622, 0.6617, 0.0129], ["N", 0.8336, 0.9959, 0.0137], ["N", 0.6615, 0.1593, 0.0128], ["N", 0.83, 0.4933, 0.0137], ["N", 0.9966, 0.8281, 0.0124], ["N", 0.9928, 0.3255, 0.0143], ["Ga", 0.1664, 0.6654, 0.0554], ["Ga", 0.3327, 0.9998, 0.0545], ["Ga", 0.1677, 0.1656, 0.0551], ["Ga", 0.334, 0.5002, 0.0554], ["Ga", 0.5006, 0.8323, 0.055], ["Ga", 0.5005, 0.3337, 0.0543], ["Ga", 0.6662, 0.6662, 0.0545], ["Ga", 0.8334, 0.9996, 0.0548], ["Ga", 0.6665, 0.1663, 0.0545], ["Ga", 0.8326, 0.4992, 0.0549], ["Ga", 0.9993, 0.8327, 0.0543], ["Ga", 0.9984, 0.3322, 0.0554], ["N", 0.0, 0.5, 0.0686], ["N", 0.1667, 0.8333, 0.0686], ["N", 0.0, 0.0, 0.0686], ["N", 0.1667, 0.3333, 0.0686], ["N", 0.3333, 0.6667, 0.0686], ["N", 0.3333, 0.1667, 0.0686], ["N", 0.5, 0.5, 0.0686], ["N", 0.6667, 0.8333, 0.0686], ["N", 0.5, 0.0, 0.0686], ["N", 0.6667, 0.3333, 0.0686], ["N", 0.8333, 0.6667, 0.0686], ["N", 0.8333, 0.1667, 0.0686], ["Ga", 0.0, 0.5, 0.1101], ["Ga", 0.1667, 0.8333, 0.1101], ["Ga", 0.0, 0.0, 0.1101], ["Ga", 0.1667, 0.3333, 0.1101], ["Ga", 0.3333, 0.6667, 0.1101], ["Ga", 0.3333, 0.1667, 0.1101], ["Ga", 0.5, 0.5, 0.1101], ["Ga", 0.6667, 0.8333, 0.1101], ["Ga", 0.5, 0.0, 0.1101], ["Ga", 0.6667, 0.3333, 0.1101], ["Ga", 0.8333, 0.6667, 0.1101], ["Ga", 0.8333, 0.1667, 0.1101], ["N", 0.1667, 0.6667, 0.1236], ["N", 0.3333, 1.0, 0.1236], ["N", 0.1667, 0.1667, 0.1236], ["N", 0.3333, 0.5, 0.1236], ["N", 0.5, 0.8333, 0.1236], ["N", 0.5, 0.3333, 0.1236], ["N", 0.6667, 0.6667, 0.1236], ["N", 0.8333, 1.0, 0.1236], ["N", 0.6667, 0.1667, 0.1236], ["N", 0.8333, 0.5, 0.1236], ["N", 0.0, 0.8333, 0.1236], ["N", 1.0, 0.3333, 0.1236], ["Ga", 0.1667, 0.6667, 0.1651], ["Ga", 0.3333, 1.0, 0.1651], ["Ga", 0.1667, 0.1667, 0.1651], ["Ga", 0.3333, 0.5, 0.1651], ["Ga", 0.5, 0.8333, 0.1651], ["Ga", 0.5, 0.3333, 0.1651], ["Ga", 0.6667, 0.6667, 0.1651], ["Ga", 0.8333, 1.0, 0.1651], ["Ga", 0.6667, 0.1667, 0.1651], ["Ga", 0.8333, 0.5, 0.1651], ["Ga", 0.0, 0.8333, 0.1651], ["Ga", 1.0, 0.3333, 0.1651], ["N", 0.0, 0.5, 0.1787], ["N", 0.1667, 0.8333, 0.1787], ["N", 0.0, 0.0, 0.1787], ["N", 0.1667, 0.3333, 0.1787], ["N", 0.3333, 0.6667, 0.1787], ["N", 0.3333, 0.1667, 0.1787], ["N", 0.5, 0.5, 0.1787], ["N", 0.6667, 0.8333, 0.1787], ["N", 0.5, 0.0, 0.1787], ["N", 0.6667, 0.3333, 0.1787], ["N", 0.8333, 0.6667, 0.1787], ["N", 0.8333, 0.1667, 0.1787], ["Ga", 0.0, 0.5, 0.2201], ["Ga", 0.1667, 0.8333, 0.2201], ["Ga", 0.0, 0.0, 0.2201], ["Ga", 0.1667, 0.3333, 0.2201], ["Ga", 0.3333, 0.6667, 0.2201], ["Ga", 0.3333, 0.1667, 0.2201], ["Ga", 0.5, 0.5, 0.2201], ["Ga", 0.6667, 0.8333, 0.2201], ["Ga", 0.5, 0.0, 0.2201], ["Ga", 0.6667, 0.3333, 0.2201], ["Ga", 0.8333, 0.6667, 0.2201], ["Ga", 0.8333, 0.1667, 0.2201], ["N", 0.1667, 0.6667, 0.2337], ["N", 0.3333, 1.0, 0.2337], ["N", 0.1667, 0.1667, 0.2337], ["N", 0.3333, 0.5, 0.2337], ["N", 0.5, 0.8333, 0.2337], ["N", 0.5, 0.3333, 0.2337], ["N", 0.6667, 0.6667, 0.2337], ["N", 0.8333, 1.0, 0.2337], ["N", 0.6667, 0.1667, 0.2337], ["N", 0.8333, 0.5, 0.2337], ["N", 0.0, 0.8333, 0.2337], ["N", 1.0, 0.3333, 0.2337], ["H", 0.3333, 1.0, 0.2553], ["H", 0.1667, 0.1667, 0.2553], ["H", 0.3333, 0.5, 0.2553], ["H", 0.5, 0.8333, 0.2553], ["H", 0.6667, 0.6667, 0.2553], ["H", 0.6667, 0.1667, 0.2553], ["H", 0.8333, 0.5, 0.2553], ["H", 0.0, 0.8333, 0.2553], ["H", 1.0, 0.3333, 0.2553], ["Al", 0.3041, 0.486, 0.9479], ["Al", 0.45, 0.4917, 0.8405], ["O", 0.4238, 0.5983, 0.8643], ["O", 0.9646, 0.5867, 0.7023], ["O", 0.9354, 0.0113, 0.9039], ["O", 0.5922, 0.3102, 0.7304], ["O", 0.7733, 0.8991, 0.7976], ["Y", 0.9061, 0.7339, 0.7177], ["O", 0.4851, 0.9492, 0.9612], ["O", 0.5942, 0.9799, 0.68], ["Al", 0.0752, 0.5302, 0.7887], ["Y", 0.4757, 0.119, 0.9316], ["O", 0.0275, 0.3304, 0.861], ["O", 0.2302, 0.4106, 0.9147], ["O", 0.9645, 0.8829, 0.6816], ["O", 0.3595, 0.3754, 0.7571], ["N", 0.685, 0.1067, 0.7983], ["O", 0.3243, 0.652, 0.9602], ["N", 0.8286, 0.6729, 0.6354], ["Y", 0.9018, 0.9456, 0.8596], ["O", 0.3383, 0.8342, 0.8536], ["Al", 0.9626, 0.0055, 0.7932], ["O", 0.2991, 0.9313, 0.9191], ["O", 0.2486, 0.8425, 0.7935], ["O", 0.4035, 0.0658, 0.6963], ["O", 0.978, 0.8554, 0.7835], ["Y", 0.18, 0.8177, 0.8843], ["O", 0.276, 0.7431, 0.6808], ["O", 0.177, 0.5071, 0.7619], ["Y", 0.0716, 0.2793, 0.8187], ["Al", 0.984, 0.647, 0.9487], ["O", 0.0461, 0.9947, 0.6305], ["O", 0.0357, 0.5182, 0.639], ["O", 0.475, 0.8153, 0.8037], ["O", 0.8254, 0.2599, 0.7409], ["O", 0.1552, 0.7711, 0.962], ["Al", 0.7446, 0.283, 0.8162], ["O", 0.4673, 0.5004, 0.9588], ["N", 0.8167, 0.1545, 0.9582], ["O", 0.6575, 0.9902, 0.7442], ["Y", 0.5062, 0.8282, 0.8791], ["O", 0.8875, 0.096, 0.6815], ["O", 0.5063, 0.0576, 0.633], ["O", 0.3463, 0.6618, 0.6328], ["O", 0.1139, 0.4232, 0.7031], ["Y", 0.618, 0.4626, 0.9348], ["N", 0.7273, 0.8595, 0.639], ["O", 0.9218, 0.383, 0.8], ["Al", 0.6459, 0.8294, 0.7315], ["O", 0.5561, 0.5767, 0.8104], ["O", 0.4788, 0.4838, 0.6304], ["O", 0.1891, 0.8129, 0.6323], ["Al", 0.6689, 0.201, 0.6434], ["O", 0.5989, 0.977, 0.9124], ["Y", 0.307, 0.0095, 0.6549], ["Y", 0.0087, 0.3198, 0.6651], ["O", 0.1617, 0.3448, 0.965], ["Y", 0.4382, 0.2967, 0.7965], ["Al", 0.9016, 0.8542, 0.6458], ["Al", 0.8036, 0.129, 0.7661], ["O", 0.5368, 0.288, 0.9032], ["O", 0.7954, 0.1508, 0.6333], ["Al", 0.6188, 0.3635, 0.8705], ["O", 0.8257, 0.8882, 0.7265], ["O", 0.9898, 0.7201, 0.915], ["O", 0.3024, 0.3946, 0.8168], ["Al", 0.4468, 0.8283, 0.6958], ["Y", 0.596, 0.6456, 0.6602], ["O", 0.6894, 0.3543, 0.6299], ["Y", 0.8295, 0.5155, 0.6628], ["Y", 0.4648, 0.964, 0.7704], ["O", 0.6916, 0.8513, 0.9589], ["O", 0.7515, 0.5903, 0.7485], ["Y", 0.789, 0.4198, 0.7578], ["O", 0.0149, 0.0266, 0.961], ["O", 0.7103, 0.5892, 0.6905], ["Al", 0.6602, 0.9851, 0.9466], ["Al", 0.3415, 0.3464, 0.6494], ["O", 0.4949, 0.3633, 0.8468], ["Y", 0.1585, 0.6301, 0.7212], ["Al", 0.6582, 0.9427, 0.8148], ["Al", 0.3088, 0.7719, 0.8193], ["O", 0.404, 0.4022, 0.6841], ["N", 0.0393, 0.076, 0.8278], ["Al", 0.8978, 0.6324, 0.8828], ["O", 0.7202, 0.5353, 0.8896], ["N", 0.8201, 0.642, 0.9588], ["Al", 0.8354, 0.3206, 0.9455], ["O", 0.5728, 0.6878, 0.7558], ["O", 0.3804, 0.1875, 0.9605], ["Y", 0.0251, 0.2048, 0.9304], ["O", 0.2041, 0.5907, 0.8155], ["O", 0.6796, 0.3205, 0.9573], ["N", 0.9815, 0.1586, 0.773], ["O", 0.3406, 0.1974, 0.6345], ["Y", 0.2889, 0.092, 0.7295], ["O", 0.1176, 0.1268, 0.7159], ["O", 0.0086, 0.5601, 0.8758], ["O", 0.3816, 0.1098, 0.7711], ["Y", 0.3864, 0.5758, 0.7831], ["Al", 0.9522, 0.0098, 0.7022], ["Y", 0.8797, 0.8534, 0.937], ["Al", 0.2087, 0.675, 0.6464], ["Y", 0.131, 0.3055, 0.7396], ["O", 0.895, 0.3217, 0.9111], ["Al", 0.1027, 0.8119, 0.7729], ["O", 0.0161, 0.6245, 0.7683], ["O", 0.969, 0.7882, 0.8634], ["Y", 0.5396, 0.4735, 0.722], ["Y", 0.2069, 0.5173, 0.8799], ["Y", 0.6439, 0.16, 0.7105], ["O", 0.5454, 0.7397, 0.7002], ["Al", 0.8978, 0.3649, 0.8744], ["O", 0.9702, 0.4845, 0.9603], ["O", 0.6602, 0.3611, 0.7957], ["N", 0.7405, 0.3169, 0.8542], ["O", 0.3872, 0.8201, 0.732], ["Al", 0.3109, 0.7955, 0.9413], ["O", 0.1371, 0.8638, 0.7369], ["O", 0.1781, 0.3302, 0.6372], ["O", 0.7648, 0.2825, 0.6753], ["Al", 0.7394, 0.0039, 0.6586], ["O", 0.6837, 0.916, 0.8505], ["O", 0.2913, 0.7082, 0.9069], ["Y", 0.7376, 0.6961, 0.7853]]}, "structure_after_r2scan": {"lattice_angstrom": [[9.567, 5.524, 0.0], [-9.567, 5.524, 0.0], [0.0, 0.0, 47.194]], "sites_fractional": [["Ga", 0.0066, 0.5061, 0.5963], ["Ga", 0.1663, 0.8318, 0.5935], ["Ga", 0.0138, 0.0059, 0.5936], ["Ga", 0.1717, 0.338, 0.5965], ["Ga", 0.3444, 0.6705, 0.5944], ["Ga", 0.3386, 0.1778, 0.5945], ["Ga", 0.5031, 0.5044, 0.5921], ["Ga", 0.681, 0.8416, 0.5986], ["Ga", 0.5009, 0.0076, 0.5946], ["Ga", 0.6729, 0.3442, 0.5914], ["Ga", 0.8359, 0.6702, 0.5964], ["Ga", 0.8321, 0.165, 0.5933], ["N", 0.1725, 0.6671, 0.581], ["N", 0.3329, 0.0053, 0.5816], ["N", 0.1738, 0.1767, 0.5805], ["N", 0.3335, 0.5009, 0.5801], ["N", 0.5116, 0.8435, 0.5829], ["N", 0.5042, 0.338, 0.5796], ["N", 0.6698, 0.6733, 0.5812], ["N", 0.8424, 0.0048, 0.5813], ["N", 0.6693, 0.1713, 0.5802], ["N", 0.8442, 0.5082, 0.5807], ["N", 0.0032, 0.8336, 0.5799], ["N", 0.0021, 0.3359, 0.5835], ["Ga", 0.1671, 0.6663, 0.5397], ["Ga", 0.3329, 0.0008, 0.5398], ["Ga", 0.1675, 0.1683, 0.5395], ["Ga", 0.3326, 0.4996, 0.5394], ["Ga", 0.5027, 0.8349, 0.5406], ["Ga", 0.4998, 0.3335, 0.5388], ["Ga", 0.6679, 0.6686, 0.54], ["Ga", 0.8339, 0.9994, 0.5399], ["Ga", 0.6667, 0.1668, 0.5391], ["Ga", 0.8361, 0.5026, 0.5396], ["Ga", 0.9998, 0.8326, 0.5394], ["Ga", 0.001, 0.3343, 0.5404], ["N", 0.0, 0.5, 0.5259], ["N", 0.1667, 0.8333, 0.5259], ["N", 0.0, 0.0, 0.5259], ["N", 0.1667, 0.3333, 0.5259], ["N", 0.3333, 0.6667, 0.5259], ["N", 0.3333, 0.1667, 0.5259], ["N", 0.5, 0.5, 0.5259], ["N", 0.6667, 0.8333, 0.5259], ["N", 0.5, 0.0, 0.5259], ["N", 0.6667, 0.3333, 0.5259], ["N", 0.8333, 0.6667, 0.5259], ["N", 0.8333, 0.1667, 0.5259], ["Ga", 0.0, 0.5, 0.4844], ["Ga", 0.1667, 0.8333, 0.4844], ["Ga", 0.0, 0.0, 0.4844], ["Ga", 0.1667, 0.3333, 0.4844], ["Ga", 0.3333, 0.6667, 0.4844], ["Ga", 0.3333, 0.1667, 0.4844], ["Ga", 0.5, 0.5, 0.4844], ["Ga", 0.6667, 0.8333, 0.4844], ["Ga", 0.5, 0.0, 0.4844], ["Ga", 0.6667, 0.3333, 0.4844], ["Ga", 0.8333, 0.6667, 0.4844], ["Ga", 0.8333, 0.1667, 0.4844], ["N", 0.1667, 0.6667, 0.4709], ["N", 0.3333, 1.0, 0.4709], ["N", 0.1667, 0.1667, 0.4709], ["N", 0.3333, 0.5, 0.4709], ["N", 0.5, 0.8333, 0.4709], ["N", 0.5, 0.3333, 0.4709], ["N", 0.6667, 0.6667, 0.4709], ["N", 0.8333, 1.0, 0.4709], ["N", 0.6667, 0.1667, 0.4709], ["N", 0.8333, 0.5, 0.4709], ["N", 0.0, 0.8333, 0.4709], ["N", 1.0, 0.3333, 0.4709], ["Ga", 0.1667, 0.6667, 0.4294], ["Ga", 0.3333, 1.0, 0.4294], ["Ga", 0.1667, 0.1667, 0.4294], ["Ga", 0.3333, 0.5, 0.4294], ["Ga", 0.5, 0.8333, 0.4294], ["Ga", 0.5, 0.3333, 0.4294], ["Ga", 0.6667, 0.6667, 0.4294], ["Ga", 0.8333, 1.0, 0.4294], ["Ga", 0.6667, 0.1667, 0.4294], ["Ga", 0.8333, 0.5, 0.4294], ["Ga", 0.0, 0.8333, 0.4294], ["Ga", 1.0, 0.3333, 0.4294], ["N", 0.0, 0.5, 0.4159], ["N", 0.1667, 0.8333, 0.4159], ["N", 0.0, 0.0, 0.4159], ["N", 0.1667, 0.3333, 0.4159], ["N", 0.3333, 0.6667, 0.4159], ["N", 0.3333, 0.1667, 0.4159], ["N", 0.5, 0.5, 0.4159], ["N", 0.6667, 0.8333, 0.4159], ["N", 0.5, 0.0, 0.4159], ["N", 0.6667, 0.3333, 0.4159], ["N", 0.8333, 0.6667, 0.4159], ["N", 0.8333, 0.1667, 0.4159], ["Ga", 0.0, 0.5, 0.3744], ["Ga", 0.1667, 0.8333, 0.3744], ["Ga", 0.0, 0.0, 0.3744], ["Ga", 0.1667, 0.3333, 0.3744], ["Ga", 0.3333, 0.6667, 0.3744], ["Ga", 0.3333, 0.1667, 0.3744], ["Ga", 0.5, 0.5, 0.3744], ["Ga", 0.6667, 0.8333, 0.3744], ["Ga", 0.5, 0.0, 0.3744], ["Ga", 0.6667, 0.3333, 0.3744], ["Ga", 0.8333, 0.6667, 0.3744], ["Ga", 0.8333, 0.1667, 0.3744], ["N", 0.1667, 0.6667, 0.3608], ["N", 0.3333, 1.0, 0.3608], ["N", 0.1667, 0.1667, 0.3608], ["N", 0.3333, 0.5, 0.3608], ["N", 0.5, 0.8333, 0.3608], ["N", 0.5, 0.3333, 0.3608], ["N", 0.6667, 0.6667, 0.3608], ["N", 0.8333, 1.0, 0.3608], ["N", 0.6667, 0.1667, 0.3608], ["N", 0.8333, 0.5, 0.3608], ["N", 0.0, 0.8333, 0.3608], ["N", 1.0, 0.3333, 0.3608], ["H", 0.3333, 1.0, 0.3392], ["H", 0.1667, 0.1667, 0.3392], ["H", 0.3333, 0.5, 0.3392], ["H", 0.5, 0.8333, 0.3392], ["H", 0.6667, 0.6667, 0.3392], ["H", 0.6667, 0.1667, 0.3392], ["H", 0.8333, 0.5, 0.3392], ["H", 0.0, 0.8333, 0.3392], ["H", 1.0, 0.3333, 0.3392], ["Ga", 0.9957, 0.4927, 0.0011], ["Ga", 0.161, 0.8244, 0.0006], ["Ga", 0.0021, 0.002, 0.9998], ["Ga", 0.1605, 0.3271, 0.003], ["Ga", 0.3295, 0.6618, 0.0004], ["Ga", 0.3344, 0.1668, 0.9977], ["Ga", 0.4919, 0.4973, 0.9992], ["Ga", 0.667, 0.8297, 0.9992], ["Ga", 0.4921, 0.9899, 0.0011], ["Ga", 0.6638, 0.3277, 0.9993], ["Ga", 0.8231, 0.6569, 0.9987], ["Ga", 0.8285, 0.1582, 0.9986], ["N", 0.1628, 0.6591, 0.0143], ["N", 0.3271, 0.9943, 0.0128], ["N", 0.1693, 0.164, 0.014], ["N", 0.3294, 0.4971, 0.0143], ["N", 0.4985, 0.8266, 0.0136], ["N", 0.5012, 0.3351, 0.0127], ["N", 0.6601, 0.662, 0.013], ["N", 0.832, 0.9959, 0.0137], ["N", 0.6598, 0.1596, 0.013], ["N", 0.8291, 0.4936, 0.0139], ["N", 0.9951, 0.8285, 0.0125], ["N", 0.9914, 0.3257, 0.0143], ["Ga", 0.1663, 0.6655, 0.0554], ["Ga", 0.3324, 0.9998, 0.0546], ["Ga", 0.1674, 0.1657, 0.0551], ["Ga", 0.3337, 0.5003, 0.0554], ["Ga", 0.5004, 0.8323, 0.055], ["Ga", 0.5005, 0.3339, 0.0543], ["Ga", 0.6659, 0.6662, 0.0545], ["Ga", 0.8333, 0.9998, 0.0548], ["Ga", 0.6663, 0.1663, 0.0546], ["Ga", 0.8325, 0.4993, 0.0549], ["Ga", 0.9991, 0.8328, 0.0543], ["Ga", 0.9981, 0.3322, 0.0553], ["N", 0.0, 0.5, 0.0686], ["N", 0.1667, 0.8333, 0.0686], ["N", 0.0, 0.0, 0.0686], ["N", 0.1667, 0.3333, 0.0686], ["N", 0.3333, 0.6667, 0.0686], ["N", 0.3333, 0.1667, 0.0686], ["N", 0.5, 0.5, 0.0686], ["N", 0.6667, 0.8333, 0.0686], ["N", 0.5, 0.0, 0.0686], ["N", 0.6667, 0.3333, 0.0686], ["N", 0.8333, 0.6667, 0.0686], ["N", 0.8333, 0.1667, 0.0686], ["Ga", 0.0, 0.5, 0.1101], ["Ga", 0.1667, 0.8333, 0.1101], ["Ga", 0.0, 0.0, 0.1101], ["Ga", 0.1667, 0.3333, 0.1101], ["Ga", 0.3333, 0.6667, 0.1101], ["Ga", 0.3333, 0.1667, 0.1101], ["Ga", 0.5, 0.5, 0.1101], ["Ga", 0.6667, 0.8333, 0.1101], ["Ga", 0.5, 0.0, 0.1101], ["Ga", 0.6667, 0.3333, 0.1101], ["Ga", 0.8333, 0.6667, 0.1101], ["Ga", 0.8333, 0.1667, 0.1101], ["N", 0.1667, 0.6667, 0.1236], ["N", 0.3333, 1.0, 0.1236], ["N", 0.1667, 0.1667, 0.1236], ["N", 0.3333, 0.5, 0.1236], ["N", 0.5, 0.8333, 0.1236], ["N", 0.5, 0.3333, 0.1236], ["N", 0.6667, 0.6667, 0.1236], ["N", 0.8333, 1.0, 0.1236], ["N", 0.6667, 0.1667, 0.1236], ["N", 0.8333, 0.5, 0.1236], ["N", 0.0, 0.8333, 0.1236], ["N", 1.0, 0.3333, 0.1236], ["Ga", 0.1667, 0.6667, 0.1651], ["Ga", 0.3333, 1.0, 0.1651], ["Ga", 0.1667, 0.1667, 0.1651], ["Ga", 0.3333, 0.5, 0.1651], ["Ga", 0.5, 0.8333, 0.1651], ["Ga", 0.5, 0.3333, 0.1651], ["Ga", 0.6667, 0.6667, 0.1651], ["Ga", 0.8333, 1.0, 0.1651], ["Ga", 0.6667, 0.1667, 0.1651], ["Ga", 0.8333, 0.5, 0.1651], ["Ga", 0.0, 0.8333, 0.1651], ["Ga", 1.0, 0.3333, 0.1651], ["N", 0.0, 0.5, 0.1787], ["N", 0.1667, 0.8333, 0.1787], ["N", 0.0, 0.0, 0.1787], ["N", 0.1667, 0.3333, 0.1787], ["N", 0.3333, 0.6667, 0.1787], ["N", 0.3333, 0.1667, 0.1787], ["N", 0.5, 0.5, 0.1787], ["N", 0.6667, 0.8333, 0.1787], ["N", 0.5, 0.0, 0.1787], ["N", 0.6667, 0.3333, 0.1787], ["N", 0.8333, 0.6667, 0.1787], ["N", 0.8333, 0.1667, 0.1787], ["Ga", 0.0, 0.5, 0.2201], ["Ga", 0.1667, 0.8333, 0.2201], ["Ga", 0.0, 0.0, 0.2201], ["Ga", 0.1667, 0.3333, 0.2201], ["Ga", 0.3333, 0.6667, 0.2201], ["Ga", 0.3333, 0.1667, 0.2201], ["Ga", 0.5, 0.5, 0.2201], ["Ga", 0.6667, 0.8333, 0.2201], ["Ga", 0.5, 0.0, 0.2201], ["Ga", 0.6667, 0.3333, 0.2201], ["Ga", 0.8333, 0.6667, 0.2201], ["Ga", 0.8333, 0.1667, 0.2201], ["N", 0.1667, 0.6667, 0.2337], ["N", 0.3333, 1.0, 0.2337], ["N", 0.1667, 0.1667, 0.2337], ["N", 0.3333, 0.5, 0.2337], ["N", 0.5, 0.8333, 0.2337], ["N", 0.5, 0.3333, 0.2337], ["N", 0.6667, 0.6667, 0.2337], ["N", 0.8333, 1.0, 0.2337], ["N", 0.6667, 0.1667, 0.2337], ["N", 0.8333, 0.5, 0.2337], ["N", 0.0, 0.8333, 0.2337], ["N", 1.0, 0.3333, 0.2337], ["H", 0.3333, 1.0, 0.2553], ["H", 0.1667, 0.1667, 0.2553], ["H", 0.3333, 0.5, 0.2553], ["H", 0.5, 0.8333, 0.2553], ["H", 0.6667, 0.6667, 0.2553], ["H", 0.6667, 0.1667, 0.2553], ["H", 0.8333, 0.5, 0.2553], ["H", 0.0, 0.8333, 0.2553], ["H", 1.0, 0.3333, 0.2553], ["Al", 0.2986, 0.4849, 0.9479], ["Al", 0.4452, 0.4918, 0.841], ["O", 0.4196, 0.5993, 0.8647], ["O", 0.9657, 0.5929, 0.7017], ["O", 0.9302, 0.0102, 0.9041], ["O", 0.5874, 0.3106, 0.7309], ["O", 0.7687, 0.8982, 0.7984], ["Y", 0.9018, 0.7341, 0.7181], ["O", 0.4804, 0.9479, 0.9616], ["O", 0.5922, 0.9826, 0.68], ["Al", 0.0699, 0.5304, 0.7894], ["Y", 0.4719, 0.1175, 0.9318], ["O", 0.021, 0.3283, 0.8617], ["O", 0.2258, 0.4109, 0.9146], ["O", 0.9633, 0.886, 0.6821], ["O", 0.3565, 0.3782, 0.7577], ["N", 0.6807, 0.1067, 0.7988], ["O", 0.3197, 0.6511, 0.9602], ["N", 0.8308, 0.6759, 0.6355], ["Y", 0.8949, 0.9449, 0.8598], ["O", 0.3314, 0.8347, 0.8538], ["Al", 0.9576, 0.0055, 0.7936], ["O", 0.2955, 0.9307, 0.9191], ["O", 0.2437, 0.8411, 0.7936], ["O", 0.3977, 0.0673, 0.6961], ["O", 0.9736, 0.8565, 0.7834], ["Y", 0.1734, 0.8182, 0.8844], ["O", 0.2744, 0.7421, 0.6812], ["O", 0.1729, 0.5093, 0.7625], ["Y", 0.0657, 0.2792, 0.8192], ["Al", 0.9795, 0.6458, 0.9489], ["O", 0.0485, 0.994, 0.6308], ["O", 0.0364, 0.5201, 0.639], ["O", 0.4701, 0.8151, 0.8044], ["O", 0.8203, 0.2605, 0.7415], ["O", 0.1508, 0.7707, 0.962], ["Al", 0.7393, 0.2825, 0.8168], ["O", 0.4625, 0.4994, 0.9589], ["N", 0.8116, 0.1531, 0.9583], ["O", 0.6547, 0.991, 0.7449], ["Y", 0.4991, 0.8286, 0.8791], ["O", 0.8862, 0.0989, 0.682], ["O", 0.5036, 0.0613, 0.6329], ["O", 0.3467, 0.6648, 0.6328], ["O", 0.1106, 0.4252, 0.7037], ["Y", 0.6123, 0.4602, 0.9352], ["N", 0.7289, 0.8622, 0.6392], ["O", 0.9169, 0.3823, 0.8008], ["Al", 0.6434, 0.8313, 0.7323], ["O", 0.5522, 0.5768, 0.811], ["O", 0.4795, 0.4889, 0.6304], ["O", 0.1914, 0.8155, 0.6323], ["Al", 0.667, 0.2023, 0.6439], ["O", 0.5937, 0.9737, 0.9127], ["Y", 0.302, 0.0131, 0.6547], ["Y", 0.0084, 0.3236, 0.6657], ["O", 0.1579, 0.3429, 0.965], ["Y", 0.4334, 0.2973, 0.7968], ["Al", 0.9019, 0.8564, 0.6463], ["Al", 0.7998, 0.1301, 0.7668], ["O", 0.5313, 0.2873, 0.9036], ["O", 0.7935, 0.1521, 0.6336], ["Al", 0.613, 0.363, 0.871], ["O", 0.8223, 0.8891, 0.7267], ["O", 0.9852, 0.717, 0.9151], ["O", 0.2979, 0.3955, 0.8173], ["Al", 0.4451, 0.8313, 0.6962], ["Y", 0.5932, 0.6478, 0.6611], ["O", 0.6911, 0.3561, 0.6299], ["Y", 0.8276, 0.5175, 0.6632], ["Y", 0.4611, 0.9645, 0.7711], ["O", 0.6869, 0.8502, 0.9591], ["O", 0.7459, 0.5898, 0.7487], ["Y", 0.7829, 0.4195, 0.7586], ["O", 0.0099, 0.0256, 0.9609], ["O", 0.7082, 0.5906, 0.6909], ["Al", 0.6549, 0.9834, 0.9468], ["Al", 0.3417, 0.3518, 0.6494], ["O", 0.4887, 0.3626, 0.8474], ["Y", 0.1566, 0.6344, 0.7217], ["Al", 0.6535, 0.9425, 0.8153], ["Al", 0.3036, 0.7713, 0.8197], ["O", 0.404, 0.4087, 0.6839], ["N", 0.033, 0.0763, 0.8282], ["Al", 0.892, 0.6311, 0.883], ["O", 0.7146, 0.535, 0.89], ["N", 0.8156, 0.6412, 0.959], ["Al", 0.8318, 0.3203, 0.9459], ["O", 0.5691, 0.6887, 0.7563], ["O", 0.3788, 0.1874, 0.9608], ["Y", 0.0209, 0.2038, 0.93], ["O", 0.1983, 0.5903, 0.8163], ["O", 0.6766, 0.3205, 0.9577], ["N", 0.9778, 0.1587, 0.7734], ["O", 0.3409, 0.2028, 0.6344], ["Y", 0.2828, 0.0884, 0.7299], ["O", 0.1155, 0.1289, 0.7165], ["O", 0.0022, 0.5586, 0.8756], ["O", 0.3774, 0.1099, 0.7714], ["Y", 0.3825, 0.5763, 0.7837], ["Al", 0.9499, 0.012, 0.7028], ["Y", 0.8741, 0.8527, 0.9371], ["Al", 0.2087, 0.677, 0.6467], ["Y", 0.1275, 0.3074, 0.7403], ["O", 0.8883, 0.3222, 0.9115], ["Al", 0.0973, 0.8107, 0.7733], ["O", 0.0093, 0.6235, 0.7691], ["O", 0.9619, 0.787, 0.8638], ["Y", 0.5364, 0.4751, 0.7226], ["Y", 0.2008, 0.5168, 0.8798], ["Y", 0.6404, 0.1616, 0.711], ["O", 0.5441, 0.7436, 0.7008], ["Al", 0.8913, 0.3637, 0.8748], ["O", 0.9671, 0.4842, 0.9606], ["O", 0.6546, 0.36, 0.7964], ["N", 0.7339, 0.3158, 0.8547], ["O", 0.3853, 0.8259, 0.732], ["Al", 0.3056, 0.7941, 0.9413], ["O", 0.1327, 0.8606, 0.7373], ["O", 0.1772, 0.3334, 0.6372], ["O", 0.7613, 0.284, 0.6757], ["Al", 0.7386, 0.006, 0.6591], ["O", 0.677, 0.9156, 0.851], ["O", 0.2842, 0.7066, 0.9069], ["Y", 0.7338, 0.6959, 0.7857]]}, "definitions": "The barrier for holes is the channel's valence edge less the insulator's, and that for electrons is the insulator's conduction edge less the channel's. By our own rule, the glass's valence edge passes over one filled level for every 20 anions, which in oxides usually puts it 0.2 to 0.7 eV under the highest, and with nitrogen can put it further. Its conduction edge passes over up to as many empty levels that are spread over fewer than ten atoms.", "run_times": ["r²SCAN and HSE06 on the channel's crystal (4 atoms): 11 s on 16 vCPUs (Intel Xeon).", "melt, quench and vibrations of the glass with PET-MAD, 6 runs (112 atoms): 2,210 to 2,856 s each on 4 vCPUs (AMD EPYC).", "r²SCAN relaxation of the glass in the DFT code, 6 runs (112 atoms): 178 to 834 s each on 16 vCPUs (AMD EPYC, Intel Xeon).", "levels of the glass in the DFT code, once with HSE06 and twice with dielectric-dependent PBE0, 6 runs (112 atoms): 197 to 397 s each on 16 vCPUs (AMD EPYC, Intel Xeon).", "melt and quench of the insulator on the channel with PET-MAD, 10 runs (293 atoms): 1,160 to 1,787 s each on 16 vCPUs (AMD EPYC, Intel Xeon).", "r²SCAN relaxation of the stack in the DFT code, 10 runs (383 atoms): 338 to 972 s each on 16 vCPUs (AMD EPYC, Intel Xeon)."]}